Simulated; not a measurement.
{"formula": "SrSF", "space_group": "Cmce", "property": "point defect", "of": {"defect": "O on F's site"}, "method": {"name": "r²SCAN supercell at one k-point, searched from several starting structures in PBEsol, relaxed in VASP, given its energies by single points in our DFT code, corrected for its size, and set against HSE06's band edges", "program": "VASP 6.6.1 for the supercells' structures, with our DFT code for their energies, our DFT code for the band edges and the permittivity, and pydefect 0.10.1 for the correction", "known_error": "Twenty-four acceptors' levels were 0.26 eV from measured ones on average, and mostly too deep; formation energies were 0.5 eV off for Schottky and Frenkel pairs, nearly all in halides, and a like calculation of neutral oxygen vacancies was 0.8 eV off. All those tests but the oxygen vacancies' had VASP's energies for the supercells, and not our DFT code's. The cells weren't relaxed again in our DFT code, which would usually change the energies only slightly."}, "notes": ["Charges from +1 to −1 were calculated, in a supercell of 72 atoms whose images lie 12.1 Å apart. There, at one mean-value k-point, away from Γ, VASP relaxed eight defect structures with PBEsol, and then, with r²SCAN, the best at each charge that the defect held. A relaxation stops, often at its first step in the second functional, once it is predicted to gain under 4 meV more in the first or 8 meV in the second, and that gain is counted. One that runs out of steps may have up to 50 meV left. The size correction (after Kumagai and Oba) uses a static permittivity of 8.3 to 8.6 by axis.", "The remaining notes are on the crystal's structure and ground state.", "The gap in r²SCAN is typically 20 to 30% too narrow, by our tests."], "caution": "Some of these results are doubtful; see the notes after them.", "values": {"host_band_gap_eV": 2.72, "stable_charges": [0, -1], "further_charges_may_be_stable": true, "transition_levels": [{"charges": "0/-1", "above_valence_band_eV": null, "below_conduction_band_eV": null}], "formation_energy_with_fermi_level_at_valence_band_top_eV": {"0": null, "-1": 1.41}, "formation_energy_with_fermi_level_in_mid_gap_eV": 0.04, "growth_for_these_energies": {"favours_the_defect": "most", "chemical_potentials_from_elements_at_0_K_eV": {"O": -2.4, "F": -3.9}, "in_equilibrium_with": ["the phases into which the crystal would decompose, in its place", "elemental S", "solid SrF₂ from the Materials Project", "solid SrS from the Materials Project", "solid SrSO₄ from the Materials Project"]}}, "structure": {"cell": {"a": 13.201, "b": 6.047, "c": 6.042}, "sites": [["Sr", "8d", 0.1489, 0, 0], ["S", "8f", 0, 0.1234, 0.3766], ["F", "8e", 0.25, 0.2573, 0.25]], "relaxed_in": "r²SCAN", "starting_structure": "a calculated one from the Alexandria database"}, "ground_state": {"method": "r²SCAN", "program": "our DFT code", "energy_above_hull_meV_per_atom": 13, "magnetic_order": "none"}, "notes_on_the_results": {"notes": ["Aligned by the mean electrostatic potential, HSE06's valence-band top lies 0.39 eV below r²SCAN's, and its conduction-band bottom 0.31 eV above r²SCAN's, whose gap is 2.02 eV with the supercell's settings. Unless it is said below, a deep level stays put while those edges move, so its depth changes by that edge's shift.", "The formation energies and levels are from single points in our DFT code with r²SCAN, at the same k-point, on the structures that VASP relaxed: the perfect cell's and the defect's at a charge of −1. The elements' energies are our DFT code's too, as the chemical potentials are. The structures, the spins, the orbitals that decide which states count, the trapped hole's binding and the band masses are VASP's. So are r²SCAN's own gap and band edges above.", "The level (0/−1) isn't settled: at a charge of 0, the search for a trapped hole found only one that has at most a quarter of its orbital on any one atom, and whose depth this method can't give. It isn't known whether the defect can turn positive.", "At a charge of −1, it has 4 Sr at 2.37 Å and 4 F at 3.10 to 3.13 Å, where F had 4 Sr at 2.49 to 2.55 Å and 4 F at 3.02 Å.", "These energies put the crystal 13 meV per atom above its competing phases of other formulas, which is within the functional's error, so it is taken as level with them, which narrows the chemical potentials' range or fixes them.", "These further numbers aren't settled. At a charge of 0 the search for a trapped hole found one that is bound by 0.41 eV, but only 12% of it lies on its leading atom. The distortion that traps the hole costs 0.58 eV, so that its light would peak at 1.74 eV.", "These numbers aren't settled, and are only for information. With the Fermi level at the valence-band top, the formation energy came out at 1.25 eV or less at a charge of 0. A bound isn't a run's energy, but that of the next charge with a weakly bound carrier added.", "F₂ and O₂ are taken as no richer than at 1000 K and 1 bar, and all else is at 0 K. With the Fermi level less than 1.32 eV below the conduction-band bottom its energy is below zero, so it would form until it had pushed the Fermi level back.", "Only the nearest neighbours are listed, so longer bonds may be left out. HSE06 often makes so wide a gap too narrow, by a few tenths of an eV or, in the widest, by over 2 eV, so levels may lie further from one edge or both than is given, and one just inside the true gap may be missed. The edges' error also passes into the formation energies of charged states, and of those with a shallow or localised carrier."]}, "run_times": {"this_property": ["Our DFT code, r²SCAN single point (12 atoms, 36 k-points): 10 s on 4 vCPUs (Intel Xeon Platinum 8259CL).", "Our DFT code, HSE06 single point with band energies (12 atoms, 36 k-points, bands at 3 k-points): 50 s on 16 vCPUs (AMD EPYC).", "Our DFT code, r²SCAN single point with band energies (12 atoms, 90 k-points, bands at 4 k-points): 10 s on 4 vCPUs (AMD EPYC).", "Our DFT code, r²SCAN DFPT Γ-point phonons, permittivity and Born charges with their ground state (12 atoms, 64 k-points, further k-points of its own for the field's response): 41 s on 16 vCPUs (AMD EPYC).", "pydefect, finite-size charge corrections, 15 runs: 2 to 3 s each on 4 vCPUs, summing to 38 s.", "Our DFT code, r²SCAN single point, 2 runs (72 atoms, 1 k-point): 29 s and 34 s (charged cell) on 4 vCPUs (Intel Xeon).", "Its runs, timed or not, include those on the perfect crystal, and any on an element, but not those behind its hull of competing phases."]}}